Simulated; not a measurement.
{"formula": "SrGa2O4", "space_group": "P2_1/c", "property": "vacancy", "of": {"defect": "Ga vacancy", "site": ["Ga", "4e", 0.3486, 0.1371, 0.5677], "charge": 0}, "method": {"name": "r²SCAN supercell, relaxed in a fixed cell", "program": "dft", "known_error": "In 25 pure metals the vacancy's energy was 0.3 eV from the measured one on average and up to 1.1 eV off, and five vacancies other than O's in compounds with a gap were 0.2 to 1.1 eV too low; no alloy or metallic compound was checked, and of magnetic compounds only two oxides, whose O vacancies were 0.3 and 0.9 eV too high."}, "notes": ["It is in a supercell of 112 atoms that repeats every 12.0 Å.", "In the compound the chemical potential of Ga is at most its element's, and wherever it is lower, the vacancy costs less by as much.", "Only the neutral defect was calculated, though in a crystal with a gap a charged one may cost less.", "An element's sites are numbered in the order in which the structure lists them.", "The remaining notes are on the crystal's structure and ground state.", "The gap in r²SCAN is typically 20 to 30% too narrow, by our tests."], "caution": "Some of these results are doubtful; see the notes after them.", "values": {"formation_energy_with_its_atom_put_in_its_element_eV": 8.52, "the_same_with_no_atom_moved_eV": 10.27, "element_as": "α-Ga (space group Cmce)", "change_of_net_moment_muB": 1.0}, "structure": {"cell": {"a": 8.119, "b": 10.752, "c": 12.002, "beta": 131.05}, "sites": [["Sr", "4e", 0.2035, 0.1532, 0.1994], ["Sr", "4e", 0.2208, 0.6089, 0.2256], ["Ga", "4e", 0.1683, 0.1144, 0.905], ["Ga", "4e", 0.2585, 0.6142, 0.9296], ["Ga", "4e", 0.3486, 0.1371, 0.5677], ["Ga", "4e", 0.4025, 0.6348, 0.593], ["O", "4e", 0.0829, 0.5353, 0.7498], ["O", "4e", 0.1056, 0.2413, 0.4542], ["O", "4e", 0.1852, 0.7164, 0.4163], ["O", "4e", 0.2449, 0.5197, 0.0524], ["O", "4e", 0.3165, 0.0266, 0.0794], ["O", "4e", 0.3144, 0.1165, 0.8355], ["O", "4e", 0.4524, 0.135, 0.472], ["O", "4e", 0.4637, 0.7176, 0.7516]], "relaxed_in": "r²SCAN", "starting_structure": "a calculated one from the Materials Project"}, "ground_state": {"method": "r²SCAN", "program": "dft", "energy_above_hull_meV_per_atom": 0, "magnetic_order": "none"}, "notes_on_the_results": {"notes": ["Of the sites that DFT relaxed, the cheapest is Ga3.", "Relaxing moves the nearest atoms: 4 O by between 0.42 Å inwards and 0.59 Å outwards. That counts only the distance from the site, and the whole move is up to 1.90 Å. The distances that shorten by 0.4 Å or more, to under 3.6 Å, are 1 O–Sr from 3.28 to 2.45 Å, 1 O–O from 3.05 to 1.34 Å, 1 Ga–Sr from 3.85 to 3.39 Å, 1 O–Sr from 3.67 to 2.88 Å, 1 O–Sr from 3.67 to 3.12 Å, 1 O–Sr from 4.30 to 3.17 Å and 12 more, which may include new bonds. One further O atom moves by 0.8 Å.", "The crystal's gap in r²SCAN is 3.42 eV, and the vacancy leaves 5.0 electrons in it, about 0.5 eV above the valence band (from 0.3 to 0.7 eV in this cell), and 1.0 empty states in it, about 1.2 eV above the valence band. Further filled levels lie up to about 0.3 eV above the valence band.", "Many real oxides, nitrides and halides trap a hole on one or two anions beside a cation's vacancy, and a functional without exact exchange tends to spread it. So such a vacancy's empty levels may lie much deeper in the gap, and nothing here shows that it is a shallow acceptor.", "A learned potential (PET-OMat) gave DFT its first guesses. It also pushed the atoms around this vacancy to look for other minima, and found nine low ones, of which DFT took the three lowest. One of those led DFT to the form that counts. Such a search can miss a still lower one. 24 further starting structures for DFT, on three of the sites, had a new bond between two of the vacancy's anions, or one anion moved into the empty site. Those gave no clearly lower form. Also relaxed: Ga3 from another pushed guess, 0.27 eV higher (its largest move is O's 1.11 Å, its shortest new contact is O–O at 1.45 Å and its highest filled level lies about 0.5 eV above the valence band); Ga4 from a pushed guess, 0.29 eV higher (its largest move is O's 1.54 Å, its shortest new contact is O–O at 1.46 Å and its highest filled level lies about 0.6 eV above the valence band); Ga3 from a starting structure with bonded anions, 0.32 eV higher (its largest move is O's 1.95 Å, its shortest new contact is O–O at 1.37 Å and its highest filled level lies about 0.6 eV above the valence band); Ga2 from a pushed guess, 0.53 eV higher; Ga4 from a starting structure with bonded anions, 0.58 eV higher; Ga3 from a starting structure with bonded anions, 0.60 eV higher; Ga3 from another pushed guess, 0.64 eV higher; Ga2 from another pushed guess, 0.64 eV higher; Ga1 from a pushed guess, 0.67 eV higher; Ga1 from another pushed guess, 0.72 eV higher; Ga4 from a starting structure with an anion in the empty site, 0.73 eV higher; Ga3 from the undistorted crystal, 0.82 eV higher; and 8 more."]}, "run_times": {"this_property": ["The learned potential PET-OMat, relaxations of a supercell with a vacancy (111 atoms, 4 defect positions): 7.6 min on 16 vCPUs (AMD EPYC).", "r²SCAN relaxation in a fixed cell, 77 runs (4 k-points): from 46 s (112 atoms, 8 steps) to 4.2 min (111 atoms, spin-polarised, 19 steps) on 16 vCPUs (AMD EPYC), summing to 2.6 h.", "r²SCAN single point, 82 runs: from 15 s (56 atoms, 24 k-points) to 2.3 min (111 atoms, 12 k-points, spin-polarised) on 16 vCPUs (AMD EPYC), summing to 83 min.", "r²SCAN single point (56 atoms, 8 k-points): 25 s on 4 vCPUs (AMD EPYC).", "Together these used 65 vCPU-hours.", "Its runs, timed or not, include those on the perfect crystal, but not any shared ones behind its element's energy."]}}